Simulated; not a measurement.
{"series": "Selective deposition: each precursor on Ge(100)-(2×1), with one H on each dimer atom", "what_changes": "the precursor", "about": "These values are gathered from the members' own records, and the series may have further members that aren't given here. A pair of members is compared in the methods that have both. The methods disagree on it if two put it in opposite orders, each by more than any stated margin, and it's otherwise too close to tell if one is within that margin. Signs are counted likewise. A percentage is null where the mean size is within the margin. Agreement between methods doesn't show that they're right.", "quantities": [{"quantity": "the whole molecule's adsorption energy, in eV", "methods_and_checks": ["Plane-wave PAW DFT on slabs in the DFT code. Learned potentials proposed the structures, r²SCAN+rVV10 converged them, and any other method is a single point on those. Energies have no zero-point terms. The fastest of the searched reactions is taken for each member, by transition-state theory at 250 °C and 10 Pa, so its sort can change along the series. No rate can exceed the gas's collisions with a site. A star marks what is bound to the surface, and an amorphous face is one small patch, whose sites may not be typical. A product can fall back until its by-product leaves, or until a further step uses it up, which is assumed to take a second. An H atom that splits off an arriving molecule on a metal is assumed not to return. This method's transition states missed our check against measurements: r²SCAN+rVV10 put 18 of 19, mostly of small molecules on silicon and metals, lower against the gas than experiments do, and was off by 0.38 eV on average (76% of their mean size, or 3.7 decades in a rate at 250 °C), and rev-vdW-DF2 by 0.30 eV (59%). A second check judged r²SCAN+rVV10's mean errors by pass marks that we fixed beforehand. Its measurements are mostly of small molecules, and its desorptions mostly of weakly bound ones, near 200 K. The 55 free-energy barriers to desorption from metals were 22% off, mostly too high, which passes, but is no better than guessing one value for all (rev-vdW-DF2 was 30% off, mostly too low, and misses). Without Au and Ag r²SCAN+rVV10's error is 32%, which would miss. The 31 on bare oxides and graphite were 18% off, which passes (rev-vdW-DF2 was 29% off, and misses). The 20 prefactors of desorption were 1.5 decades off, mostly too high, which only just passes, but is no better than guessing one value for all. The 16 free-energy barriers to a first reaction on metals were 26% off, mostly too low, which misses (rev-vdW-DF2 was 26% off, mostly too low, and misses). The 14 free-energy barriers to a layer's decomposition on metals were 51% off, mostly too high, which misses, and is no better than guessing one value for all (rev-vdW-DF2 was 50% off, and misses). The worst was four times too high, in a perfect layer that left its fragments no free site, and 3 more layers gave no value. The 10 chances that a precursor reacts at a collision were 4.2 decades off, too high in 8, which misses, and is no better than guessing one value for all (rev-vdW-DF2 was 4.0 decades off, too high in 8, and misses). About half of those references are our estimates from the dose that saturates a face, whereas the calculation is for its best site. The 12 chances that H₂ or CH₄ reacts at a collision with a metal were 1.6 decades off, too high in 12, which passes (rev-vdW-DF2 was 1.0 decades off, too high in 10, and passes). The 43 full layers' densities were 27% off, which misses. On metals the outcome was right for 42 of 43 molecules that react on heating, and 18 of 27 that leave whole, which misses. Another 5 of its slowest cases hadn't ended. No rate was checked for a precursor of Mo, Ru or Hf, on a native oxide, or for any precursor on a layer. These are calculated steps on ideal slabs, and no forecast of whether or where a film grows, even where the methods agree. A rule that we built on such steps called 22 of 50 published cases of selective deposition rightly (44%), where always saying “no selectivity” gets 25. Our H-terminated Ge(100) is taken to keep all its H, but a dimer's loss of H₂ costs only 1.3 eV on average in r²SCAN+rVV10. So a hot face has some bare dimers, whose reactions are left out, and can outweigh those that are given."], "members": [{"member": "AsH₃ [arsine]", "r²SCAN+rVV10": -0.22, "rev-vdW-DF2": -0.19, "optB88-vdW": -0.26, "HSE06-D3(BJ)": -0.36, "ωB97M-V": -0.31}, {"member": "BCl₃ [boron trichloride]", "r²SCAN+rVV10": -0.29, "rev-vdW-DF2": -0.28, "optB88-vdW": -0.39, "HSE06-D3(BJ)": -0.42, "ωB97M-V": -0.24}, {"member": "B₂H₆ [diborane]", "r²SCAN+rVV10": -0.2, "rev-vdW-DF2": -0.2, "optB88-vdW": -0.27, "HSE06-D3(BJ)": -0.28, "ωB97M-V": -0.27}, {"member": "GeCl₄ [germanium tetrachloride]", "r²SCAN+rVV10": -0.37, "rev-vdW-DF2": -0.31, "optB88-vdW": -0.46, "HSE06-D3(BJ)": -0.54, "ωB97M-V": -0.48}, {"member": "GeH₄ [germane]", "r²SCAN+rVV10": -0.21, "rev-vdW-DF2": -0.19, "optB88-vdW": -0.27, "HSE06-D3(BJ)": -0.32, "ωB97M-V": -0.28}, {"member": "Ge₂H₆ [digermane]", "r²SCAN+rVV10": -0.38, "rev-vdW-DF2": -0.34, "optB88-vdW": -0.47, "HSE06-D3(BJ)": -0.57, "ωB97M-V": -0.51}, {"member": "Hf(NMe₂)₄ [tetrakis(dimethylamido)hafnium]", "r²SCAN+rVV10": -0.7, "rev-vdW-DF2": -0.6, "optB88-vdW": -0.85, "HSE06-D3(BJ)": -0.85, "ωB97M-V": -0.81}, {"member": "HfCl₄ [hafnium tetrachloride]", "r²SCAN+rVV10": -0.56, "rev-vdW-DF2": -0.46, "optB88-vdW": -0.63, "HSE06-D3(BJ)": -0.79, "ωB97M-V": -0.67}, {"member": "Mo(CO)₆ [hexacarbonylmolybdenum]", "r²SCAN+rVV10": -0.45, "rev-vdW-DF2": -0.36, "optB88-vdW": -0.54, "HSE06-D3(BJ)": -0.59, "ωB97M-V": -0.53}, {"member": "MoCl₅ [molybdenum pentachloride]", "note": "In r²SCAN+rVV10 both the bound molecule and the face have gained spin, so an electron has probably moved between them, and the binding includes that. D3's coefficients for Mo switch near these structures, by a step of about 0.09 eV for each such atom, so HSE06-D3(BJ)'s values are less sure.", "r²SCAN+rVV10": -0.92, "rev-vdW-DF2": -0.86, "optB88-vdW": -1.07, "HSE06-D3(BJ)": -1.07}, {"member": "MoF₆ [molybdenum hexafluoride]", "note": "In r²SCAN+rVV10 both the bound molecule and the face have gained spin, so an electron has probably moved between them, and the binding includes that.", "r²SCAN+rVV10": -0.67, "rev-vdW-DF2": -0.64, "optB88-vdW": -0.83, "HSE06-D3(BJ)": -0.68}, {"member": "MoOCl₄ [tetrachlorooxomolybdenum]", "note": "In r²SCAN+rVV10 both the bound molecule and the face have gained spin, so an electron has probably moved between them, and the binding includes that. D3's coefficients for Mo switch near these structures, by a step of about 0.10 eV for each such atom, so HSE06-D3(BJ)'s values are less sure.", "r²SCAN+rVV10": -0.98, "rev-vdW-DF2": -0.92, "optB88-vdW": -1.13, "HSE06-D3(BJ)": -1.19}, {"member": "MoO₂Cl₂ [dichlorodioxomolybdenum]", "r²SCAN+rVV10": -0.47, "rev-vdW-DF2": -0.38, "optB88-vdW": -0.53, "HSE06-D3(BJ)": -0.67}, {"member": "PCl₃ [phosphorus trichloride]", "r²SCAN+rVV10": -0.34, "rev-vdW-DF2": -0.28, "optB88-vdW": -0.41, "HSE06-D3(BJ)": -0.47, "ωB97M-V": -0.42}, {"member": "PH₂(tBu) [(tert-butyl)phosphine]", "r²SCAN+rVV10": -0.34, "rev-vdW-DF2": -0.32, "optB88-vdW": -0.44, "HSE06-D3(BJ)": -0.48, "ωB97M-V": -0.45}, {"member": "PH₃ [phosphine]", "r²SCAN+rVV10": -0.23, "rev-vdW-DF2": -0.21, "optB88-vdW": -0.27, "HSE06-D3(BJ)": -0.33, "ωB97M-V": -0.3}, {"member": "Ru(EtCp)₂ [bis(ethylcyclopentadienyl)ruthenium]", "r²SCAN+rVV10": -0.66, "rev-vdW-DF2": -0.61, "optB88-vdW": -0.86, "HSE06-D3(BJ)": -0.85, "ωB97M-V": -0.8}, {"member": "Ru(tmm)(CO)₃ [tricarbonyl(trimethylenemethane)ruthenium]", "r²SCAN+rVV10": -0.44, "rev-vdW-DF2": -0.35, "optB88-vdW": -0.52, "HSE06-D3(BJ)": -0.54, "ωB97M-V": -0.52}, {"member": "RuO₄ [ruthenium tetroxide]", "note": "In r²SCAN+rVV10 the bound molecule closes the slab's gap, so part of an electron has probably moved between them, and the binding may depend more than usual on the cell and the functional.", "r²SCAN+rVV10": -0.6, "rev-vdW-DF2": -0.5, "optB88-vdW": -0.65, "HSE06-D3(BJ)": -0.54}, {"member": "SiCl₄ [silicon tetrachloride]", "r²SCAN+rVV10": -0.33, "rev-vdW-DF2": -0.29, "optB88-vdW": -0.43, "HSE06-D3(BJ)": -0.5, "ωB97M-V": -0.44}, {"member": "SiHCl₃ [trichlorosilane]", "r²SCAN+rVV10": -0.32, "rev-vdW-DF2": -0.27, "optB88-vdW": -0.4, "HSE06-D3(BJ)": -0.47, "ωB97M-V": -0.42}, {"member": "SiH₂Cl₂ [dichlorosilane]", "r²SCAN+rVV10": -0.3, "rev-vdW-DF2": -0.25, "optB88-vdW": -0.37, "HSE06-D3(BJ)": -0.44, "ωB97M-V": -0.41}, {"member": "SiH₃Cl [chlorosilane]", "r²SCAN+rVV10": -0.27, "rev-vdW-DF2": -0.25, "optB88-vdW": -0.33, "HSE06-D3(BJ)": -0.41, "ωB97M-V": -0.35}, {"member": "SiH₃Me [methylsilane]", "r²SCAN+rVV10": -0.25, "rev-vdW-DF2": -0.24, "optB88-vdW": -0.32, "HSE06-D3(BJ)": -0.37, "ωB97M-V": -0.34}, {"member": "SiH₄ [silane]", "r²SCAN+rVV10": -0.21, "rev-vdW-DF2": -0.19, "optB88-vdW": -0.26, "HSE06-D3(BJ)": -0.32, "ωB97M-V": -0.28}, {"member": "Si₂H₆ [disilane]", "r²SCAN+rVV10": -0.37, "rev-vdW-DF2": -0.34, "optB88-vdW": -0.46, "HSE06-D3(BJ)": -0.56, "ωB97M-V": -0.51}, {"member": "Si₃H₈ [trisilane]", "r²SCAN+rVV10": -0.46, "rev-vdW-DF2": -0.43, "optB88-vdW": -0.58, "HSE06-D3(BJ)": -0.69, "ωB97M-V": -0.62}, {"member": "SnCl₄ [tin tetrachloride]", "r²SCAN+rVV10": -0.45, "rev-vdW-DF2": -0.37, "optB88-vdW": -0.53, "HSE06-D3(BJ)": -0.64}], "agreement": {"margin": 0.03, "all methods": {"on_each_member's_sign": {"agree": 28, "disagree": 0}, "on_each_pair's_order": {"agree": 295, "disagree": 13, "too_close_to_tell": 70}}, "rev-vdW-DF2 against r²SCAN+rVV10": {"on_each_member's_sign": {"agree": 28, "disagree": 0}, "on_each_pair's_order": {"agree": 315, "disagree": 0, "too_close_to_tell": 63}, "mean_difference": 0.0486, "mean_absolute_difference_as_percent_of_the_mean_size": 11.3, "mean_absolute_difference_in_changes_between_members_as_percent_of_their_mean_size": 15.8}, "optB88-vdW against r²SCAN+rVV10": {"on_each_member's_sign": {"agree": 28, "disagree": 0}, "on_each_pair's_order": {"agree": 328, "disagree": 0, "too_close_to_tell": 50}, "mean_difference": -0.0907, "mean_absolute_difference_as_percent_of_the_mean_size": 21.2, "mean_absolute_difference_in_changes_between_members_as_percent_of_their_mean_size": 19.1}, "HSE06-D3(BJ) against r²SCAN+rVV10": {"on_each_member's_sign": {"agree": 28, "disagree": 0}, "on_each_pair's_order": {"agree": 315, "disagree": 6, "too_close_to_tell": 57}, "mean_difference": -0.141, "mean_absolute_difference_as_percent_of_the_mean_size": 33.9, "mean_absolute_difference_in_changes_between_members_as_percent_of_their_mean_size": 29.0}, "ωB97M-V against r²SCAN+rVV10": {"on_each_member's_sign": {"agree": 22, "disagree": 0}, "on_each_pair's_order": {"agree": 184, "disagree": 5, "too_close_to_tell": 42}, "mean_difference": -0.0936, "mean_absolute_difference_as_percent_of_the_mean_size": 27.3, "mean_absolute_difference_in_changes_between_members_as_percent_of_their_mean_size": 26.4}}}, {"quantity": "the energy of the fastest reaction's top, from the reactants, in eV", "methods_and_checks": ["Plane-wave PAW DFT on slabs in the DFT code. Learned potentials proposed the structures, r²SCAN+rVV10 converged them, and any other method is a single point on those. Energies have no zero-point terms. The fastest of the searched reactions is taken for each member, by transition-state theory at 250 °C and 10 Pa, so its sort can change along the series. No rate can exceed the gas's collisions with a site. A star marks what is bound to the surface, and an amorphous face is one small patch, whose sites may not be typical. A product can fall back until its by-product leaves, or until a further step uses it up, which is assumed to take a second. An H atom that splits off an arriving molecule on a metal is assumed not to return. This method's transition states missed our check against measurements: r²SCAN+rVV10 put 18 of 19, mostly of small molecules on silicon and metals, lower against the gas than experiments do, and was off by 0.38 eV on average (76% of their mean size, or 3.7 decades in a rate at 250 °C), and rev-vdW-DF2 by 0.30 eV (59%). A second check judged r²SCAN+rVV10's mean errors by pass marks that we fixed beforehand. Its measurements are mostly of small molecules, and its desorptions mostly of weakly bound ones, near 200 K. The 55 free-energy barriers to desorption from metals were 22% off, mostly too high, which passes, but is no better than guessing one value for all (rev-vdW-DF2 was 30% off, mostly too low, and misses). Without Au and Ag r²SCAN+rVV10's error is 32%, which would miss. The 31 on bare oxides and graphite were 18% off, which passes (rev-vdW-DF2 was 29% off, and misses). The 20 prefactors of desorption were 1.5 decades off, mostly too high, which only just passes, but is no better than guessing one value for all. The 16 free-energy barriers to a first reaction on metals were 26% off, mostly too low, which misses (rev-vdW-DF2 was 26% off, mostly too low, and misses). The 14 free-energy barriers to a layer's decomposition on metals were 51% off, mostly too high, which misses, and is no better than guessing one value for all (rev-vdW-DF2 was 50% off, and misses). The worst was four times too high, in a perfect layer that left its fragments no free site, and 3 more layers gave no value. The 10 chances that a precursor reacts at a collision were 4.2 decades off, too high in 8, which misses, and is no better than guessing one value for all (rev-vdW-DF2 was 4.0 decades off, too high in 8, and misses). About half of those references are our estimates from the dose that saturates a face, whereas the calculation is for its best site. The 12 chances that H₂ or CH₄ reacts at a collision with a metal were 1.6 decades off, too high in 12, which passes (rev-vdW-DF2 was 1.0 decades off, too high in 10, and passes). The 43 full layers' densities were 27% off, which misses. On metals the outcome was right for 42 of 43 molecules that react on heating, and 18 of 27 that leave whole, which misses. Another 5 of its slowest cases hadn't ended. No rate was checked for a precursor of Mo, Ru or Hf, on a native oxide, or for any precursor on a layer. These are calculated steps on ideal slabs, and no forecast of whether or where a film grows, even where the methods agree. A rule that we built on such steps called 22 of 50 published cases of selective deposition rightly (44%), where always saying “no selectivity” gets 25. Our H-terminated Ge(100) is taken to keep all its H, but a dimer's loss of H₂ costs only 1.3 eV on average in r²SCAN+rVV10. So a hot face has some bare dimers, whose reactions are left out, and can outweigh those that are given."], "members": [{"member": "AsH₃ [arsine]", "note": "Ge–H* + AsH₃ → Ge–AsH₂* + H₂. Another proposed path, which might be lower, came to nothing in DFT.", "r²SCAN+rVV10": 1.63, "rev-vdW-DF2": 1.42, "optB88-vdW": 1.38, "HSE06-D3(BJ)": 1.62, "ωB97M-V": 2.1}, {"member": "BCl₃ [boron trichloride]", "note": "Ge–H* + BCl₃ → Ge–Cl* + BHCl₂.", "r²SCAN+rVV10": 0.17, "rev-vdW-DF2": 0.07, "optB88-vdW": -0.05, "HSE06-D3(BJ)": 0.02, "ωB97M-V": 0.22}, {"member": "B₂H₆ [diborane]", "note": "Ge–H* + B₂H₆ → Ge–B₂H₅* + H₂. A stretch of its way has no located saddle, and a higher one may lie there. Its saddle is very loose, or another motion's.", "r²SCAN+rVV10": 1.07, "rev-vdW-DF2": 1.06, "optB88-vdW": 1.05, "HSE06-D3(BJ)": 0.99, "ωB97M-V": 1.21}, {"member": "GeH₄ [germane]", "note": "Ge–H* + GeH₄ → Ge–GeH₃* + H₂.", "r²SCAN+rVV10": 1.63, "rev-vdW-DF2": 1.37, "optB88-vdW": 1.3, "HSE06-D3(BJ)": 1.54, "ωB97M-V": 2.03}, {"member": "Ge₂H₆ [digermane]", "note": "Ge–H* + Ge₂H₆ → Ge–GeH₂(GeH₃)* + H₂. Another proposed path, which might be lower, came to nothing in DFT.", "r²SCAN+rVV10": 1.38, "rev-vdW-DF2": 1.13, "optB88-vdW": 1.02, "HSE06-D3(BJ)": 1.19, "ωB97M-V": 1.7}, {"member": "Hf(NMe₂)₄ [tetrakis(dimethylamido)hafnium]", "note": "Ge–H* + Hf(NMe₂)₄ → Ge–Hf(NMe₂)₃* + HNMe₂.", "r²SCAN+rVV10": -0.42, "rev-vdW-DF2": -0.39, "optB88-vdW": -0.6, "HSE06-D3(BJ)": -0.52, "ωB97M-V": -0.27}, {"member": "HfCl₄ [hafnium tetrachloride]", "note": "Ge–H* + HfCl₄ → Ge–Cl* + HfHCl₃. In r²SCAN+rVV10 its products lie 0.66 eV above that top, which can matter more to its rate.", "r²SCAN+rVV10": 0.68, "rev-vdW-DF2": 0.62, "optB88-vdW": 0.47, "HSE06-D3(BJ)": 0.45, "ωB97M-V": 0.71}, {"member": "Mo(CO)₆ [hexacarbonylmolybdenum]", "note": "Mo(CO)₆ → Mo(CO)₅* + CO.", "r²SCAN+rVV10": 0.91, "rev-vdW-DF2": 0.99, "optB88-vdW": 0.76, "HSE06-D3(BJ)": 0.73, "ωB97M-V": 0.77}, {"member": "MoCl₅ [molybdenum pentachloride]", "note": "Ge–H* + MoCl₅ → Ge–MoCl₄* + HCl. In r²SCAN+rVV10 both the bound molecule and the face have gained spin, so an electron has probably moved between them, and the binding includes that. D3's coefficients for Mo switch near these structures, by a step of about 0.09 eV for each such atom, so HSE06-D3(BJ)'s values are less sure.", "r²SCAN+rVV10": -0.35, "rev-vdW-DF2": -0.33, "optB88-vdW": -0.5, "HSE06-D3(BJ)": -0.62}, {"member": "MoF₆ [molybdenum hexafluoride]", "note": "Ge–H* + MoF₆ → Ge–F* + MoHF₅. A stretch of its way has no located saddle, and a higher one may lie there. In r²SCAN+rVV10 its products lie 0.63 eV above that top, which can matter more to its rate. In r²SCAN+rVV10 both the bound molecule and the face have gained spin, so an electron has probably moved between them, and the binding includes that.", "r²SCAN+rVV10": 0.31, "rev-vdW-DF2": 0.38, "optB88-vdW": 0.22, "HSE06-D3(BJ)": 0.31}, {"member": "MoOCl₄ [tetrachlorooxomolybdenum]", "note": "Ge–H* + MoOCl₄ → Ge–Cl* + MoHOCl₃. In r²SCAN+rVV10 both the bound molecule and the face have gained spin, so an electron has probably moved between them, and the binding includes that. D3's coefficients for Mo switch near these structures, by a step of about 0.10 eV for each such atom, so HSE06-D3(BJ)'s values are less sure.", "r²SCAN+rVV10": -0.09, "rev-vdW-DF2": -0.14, "optB88-vdW": -0.32, "HSE06-D3(BJ)": -0.28}, {"member": "MoO₂Cl₂ [dichlorodioxomolybdenum]", "note": "Ge–H* + MoO₂Cl₂ → Ge–Cl* + MoHO₂Cl. In r²SCAN+rVV10 its products lie 0.28 eV above that top, which can matter more to its rate.", "r²SCAN+rVV10": 0.41, "rev-vdW-DF2": 0.38, "optB88-vdW": 0.24, "HSE06-D3(BJ)": 0.16}, {"member": "PCl₃ [phosphorus trichloride]", "note": "Ge–H* + PCl₃ → Ge–Cl* + PHCl₂.", "r²SCAN+rVV10": 0.81, "rev-vdW-DF2": 0.7, "optB88-vdW": 0.56, "HSE06-D3(BJ)": 0.75}, {"member": "PH₂(tBu) [(tert-butyl)phosphine]", "note": "PH₂(tBu) → PH(tBu)* + H*.", "r²SCAN+rVV10": 0.7, "rev-vdW-DF2": 0.62, "optB88-vdW": 0.49, "HSE06-D3(BJ)": 0.61, "ωB97M-V": 0.94}, {"member": "PH₃ [phosphine]", "note": "PH₃ → PH₂* + H*.", "r²SCAN+rVV10": 1.12, "rev-vdW-DF2": 1.0, "optB88-vdW": 0.94, "HSE06-D3(BJ)": 1.05, "ωB97M-V": 1.36}, {"member": "Ru(EtCp)₂ [bis(ethylcyclopentadienyl)ruthenium]", "note": "Ge–H* + Ru(EtCp)₂ → Ge–Ru(EtCp)* + EtCpH. Its rate, and any one energy for its whole equation, let the by-product leave as the product takes its settled form, which has more bonds to the face. No barrier to that was searched for, so the rate is an upper limit. In r²SCAN+rVV10 its products lie 0.32 eV above that top, which can matter more to its rate.", "r²SCAN+rVV10": 1.02, "rev-vdW-DF2": 0.95, "optB88-vdW": 0.67, "HSE06-D3(BJ)": 1.01}, {"member": "Ru(tmm)(CO)₃ [tricarbonyl(trimethylenemethane)ruthenium]", "note": "Ge–H* + Ru(tmm)(CO)₃ → Ge–Ru(CO)₃(tmm·H)*.", "r²SCAN+rVV10": 1.06, "rev-vdW-DF2": 0.93, "optB88-vdW": 0.78, "HSE06-D3(BJ)": 1.06}, {"member": "RuO₄ [ruthenium tetroxide]", "note": "Ge–H* + RuO₄ → Ge–(RuO₄·H)*. Another proposed path, which might be lower, came to nothing in DFT. In r²SCAN+rVV10 the bound molecule closes the slab's gap, so part of an electron has probably moved between them, and the binding may depend more than usual on the cell and the functional.", "r²SCAN+rVV10": -0.42, "rev-vdW-DF2": -0.38, "optB88-vdW": -0.5, "HSE06-D3(BJ)": -0.45}, {"member": "SiCl₄ [silicon tetrachloride]", "note": "Ge–H* + SiCl₄ → Ge–Cl* + SiHCl₃.", "r²SCAN+rVV10": 1.16, "rev-vdW-DF2": 1.02, "optB88-vdW": 0.88, "HSE06-D3(BJ)": 0.93, "ωB97M-V": 1.24}, {"member": "SiHCl₃ [trichlorosilane]", "note": "Ge–H* + SiHCl₃ → Ge–Cl* + SiH₂Cl₂.", "r²SCAN+rVV10": 1.09, "rev-vdW-DF2": 0.93, "optB88-vdW": 0.79, "HSE06-D3(BJ)": 0.9}, {"member": "SiH₂Cl₂ [dichlorosilane]", "note": "Ge–H* + SiH₂Cl₂ → Ge–Cl* + SiH₃Cl.", "r²SCAN+rVV10": 1.05, "rev-vdW-DF2": 0.9, "optB88-vdW": 0.78, "HSE06-D3(BJ)": 0.9, "ωB97M-V": 1.15}, {"member": "SiH₃Cl [chlorosilane]", "note": "Ge–H* + SiH₃Cl → Ge–Cl* + SiH₄. Another proposed path, which might be lower, came to nothing in DFT.", "r²SCAN+rVV10": 1.31, "rev-vdW-DF2": 1.16, "optB88-vdW": 1.05, "HSE06-D3(BJ)": 1.22, "ωB97M-V": 1.35}, {"member": "SiH₃Me [methylsilane]", "note": "Ge–H* + SiH₃Me → Ge–SiH₂Me* + H₂.", "r²SCAN+rVV10": 1.46, "rev-vdW-DF2": 1.24, "optB88-vdW": 1.18, "HSE06-D3(BJ)": 1.34, "ωB97M-V": 1.8}, {"member": "SiH₄ [silane]", "note": "Ge–H* + SiH₄ → Ge–SiH₃* + H₂.", "r²SCAN+rVV10": 1.61, "rev-vdW-DF2": 1.35, "optB88-vdW": 1.31, "HSE06-D3(BJ)": 1.51, "ωB97M-V": 1.96}, {"member": "Si₂H₆ [disilane]", "note": "Ge–H* + Si₂H₆ → Ge–SiH₂(SiH₃)* + H₂.", "r²SCAN+rVV10": 1.46, "rev-vdW-DF2": 1.17, "optB88-vdW": 1.09, "HSE06-D3(BJ)": 1.32, "ωB97M-V": 1.78}, {"member": "Si₃H₈ [trisilane]", "note": "Ge–H* + Si₃H₈ → Ge–SiH(SiH₃)₂* + H₂.", "r²SCAN+rVV10": 1.25, "rev-vdW-DF2": 0.98, "optB88-vdW": 0.86, "HSE06-D3(BJ)": 1.0, "ωB97M-V": 1.51}, {"member": "SnCl₄ [tin tetrachloride]", "note": "Ge–H* + SnCl₄ → Ge–Cl* + SnHCl₃.", "r²SCAN+rVV10": 0.43, "rev-vdW-DF2": 0.34, "optB88-vdW": 0.17, "HSE06-D3(BJ)": 0.28}], "agreement": {"margin": 0.03, "all methods": {"on_each_member's_sign": {"agree": 26, "disagree": 1}, "on_each_pair's_order": {"agree": 301, "disagree": 23, "too_close_to_tell": 27}}, "rev-vdW-DF2 against r²SCAN+rVV10": {"on_each_member's_sign": {"agree": 27, "disagree": 0}, "on_each_pair's_order": {"agree": 316, "disagree": 9, "too_close_to_tell": 26}, "mean_difference": -0.11, "mean_absolute_difference_as_percent_of_the_mean_size": 13.8, "mean_absolute_difference_in_changes_between_members_as_percent_of_their_mean_size": 17.7}, "optB88-vdW against r²SCAN+rVV10": {"on_each_member's_sign": {"agree": 26, "disagree": 1}, "on_each_pair's_order": {"agree": 320, "disagree": 7, "too_close_to_tell": 24}, "mean_difference": -0.238, "mean_absolute_difference_as_percent_of_the_mean_size": 25.7, "mean_absolute_difference_in_changes_between_members_as_percent_of_their_mean_size": 14.6}, "HSE06-D3(BJ) against r²SCAN+rVV10": {"on_each_member's_sign": {"agree": 26, "disagree": 0, "too_close_to_tell": 1}, "on_each_pair's_order": {"agree": 317, "disagree": 10, "too_close_to_tell": 24}, "mean_difference": -0.127, "mean_absolute_difference_as_percent_of_the_mean_size": 13.7, "mean_absolute_difference_in_changes_between_members_as_percent_of_their_mean_size": 13.4}, "ωB97M-V against r²SCAN+rVV10": {"on_each_member's_sign": {"agree": 17, "disagree": 0}, "on_each_pair's_order": {"agree": 125, "disagree": 3, "too_close_to_tell": 8}, "mean_difference": 0.199, "mean_absolute_difference_as_percent_of_the_mean_size": 19.3, "mean_absolute_difference_in_changes_between_members_as_percent_of_their_mean_size": 32.0}}}, {"quantity": "the fastest reaction's barrier from the bound molecule, in eV", "methods_and_checks": ["Plane-wave PAW DFT on slabs in the DFT code. Learned potentials proposed the structures, r²SCAN+rVV10 converged them, and any other method is a single point on those. Energies have no zero-point terms. The fastest of the searched reactions is taken for each member, by transition-state theory at 250 °C and 10 Pa, so its sort can change along the series. No rate can exceed the gas's collisions with a site. A star marks what is bound to the surface, and an amorphous face is one small patch, whose sites may not be typical. A product can fall back until its by-product leaves, or until a further step uses it up, which is assumed to take a second. An H atom that splits off an arriving molecule on a metal is assumed not to return. This method's transition states missed our check against measurements: r²SCAN+rVV10 put 18 of 19, mostly of small molecules on silicon and metals, lower against the gas than experiments do, and was off by 0.38 eV on average (76% of their mean size, or 3.7 decades in a rate at 250 °C), and rev-vdW-DF2 by 0.30 eV (59%). A second check judged r²SCAN+rVV10's mean errors by pass marks that we fixed beforehand. Its measurements are mostly of small molecules, and its desorptions mostly of weakly bound ones, near 200 K. The 55 free-energy barriers to desorption from metals were 22% off, mostly too high, which passes, but is no better than guessing one value for all (rev-vdW-DF2 was 30% off, mostly too low, and misses). Without Au and Ag r²SCAN+rVV10's error is 32%, which would miss. The 31 on bare oxides and graphite were 18% off, which passes (rev-vdW-DF2 was 29% off, and misses). The 20 prefactors of desorption were 1.5 decades off, mostly too high, which only just passes, but is no better than guessing one value for all. The 16 free-energy barriers to a first reaction on metals were 26% off, mostly too low, which misses (rev-vdW-DF2 was 26% off, mostly too low, and misses). The 14 free-energy barriers to a layer's decomposition on metals were 51% off, mostly too high, which misses, and is no better than guessing one value for all (rev-vdW-DF2 was 50% off, and misses). The worst was four times too high, in a perfect layer that left its fragments no free site, and 3 more layers gave no value. The 10 chances that a precursor reacts at a collision were 4.2 decades off, too high in 8, which misses, and is no better than guessing one value for all (rev-vdW-DF2 was 4.0 decades off, too high in 8, and misses). About half of those references are our estimates from the dose that saturates a face, whereas the calculation is for its best site. The 12 chances that H₂ or CH₄ reacts at a collision with a metal were 1.6 decades off, too high in 12, which passes (rev-vdW-DF2 was 1.0 decades off, too high in 10, and passes). The 43 full layers' densities were 27% off, which misses. On metals the outcome was right for 42 of 43 molecules that react on heating, and 18 of 27 that leave whole, which misses. Another 5 of its slowest cases hadn't ended. No rate was checked for a precursor of Mo, Ru or Hf, on a native oxide, or for any precursor on a layer. These are calculated steps on ideal slabs, and no forecast of whether or where a film grows, even where the methods agree. A rule that we built on such steps called 22 of 50 published cases of selective deposition rightly (44%), where always saying “no selectivity” gets 25. Our H-terminated Ge(100) is taken to keep all its H, but a dimer's loss of H₂ costs only 1.3 eV on average in r²SCAN+rVV10. So a hot face has some bare dimers, whose reactions are left out, and can outweigh those that are given."], "members": [{"member": "AsH₃ [arsine]", "note": "Ge–H* + AsH₃ → Ge–AsH₂* + H₂. Another proposed path, which might be lower, came to nothing in DFT.", "r²SCAN+rVV10": 1.86, "rev-vdW-DF2": 1.61, "optB88-vdW": 1.64, "HSE06-D3(BJ)": 1.98, "ωB97M-V": 2.4}, {"member": "BCl₃ [boron trichloride]", "note": "Ge–H* + BCl₃ → Ge–Cl* + BHCl₂.", "r²SCAN+rVV10": 0.46, "rev-vdW-DF2": 0.36, "optB88-vdW": 0.34, "HSE06-D3(BJ)": 0.44, "ωB97M-V": 0.46}, {"member": "B₂H₆ [diborane]", "note": "Ge–H* + B₂H₆ → Ge–B₂H₅* + H₂. A stretch of its way has no located saddle, and a higher one may lie there. Its saddle is very loose, or another motion's.", "r²SCAN+rVV10": 1.27, "rev-vdW-DF2": 1.26, "optB88-vdW": 1.32, "HSE06-D3(BJ)": 1.27, "ωB97M-V": 1.48}, {"member": "GeH₄ [germane]", "note": "Ge–H* + GeH₄ → Ge–GeH₃* + H₂.", "r²SCAN+rVV10": 1.84, "rev-vdW-DF2": 1.56, "optB88-vdW": 1.57, "HSE06-D3(BJ)": 1.86, "ωB97M-V": 2.31}, {"member": "Ge₂H₆ [digermane]", "note": "Ge–H* + Ge₂H₆ → Ge–GeH₂(GeH₃)* + H₂. Another proposed path, which might be lower, came to nothing in DFT.", "r²SCAN+rVV10": 1.76, "rev-vdW-DF2": 1.47, "optB88-vdW": 1.48, "HSE06-D3(BJ)": 1.77, "ωB97M-V": 2.21}, {"member": "Hf(NMe₂)₄ [tetrakis(dimethylamido)hafnium]", "note": "Ge–H* + Hf(NMe₂)₄ → Ge–Hf(NMe₂)₃* + HNMe₂.", "r²SCAN+rVV10": 0.28, "rev-vdW-DF2": 0.21, "optB88-vdW": 0.25, "HSE06-D3(BJ)": 0.32, "ωB97M-V": 0.54}, {"member": "HfCl₄ [hafnium tetrachloride]", "note": "Ge–H* + HfCl₄ → Ge–Cl* + HfHCl₃. In r²SCAN+rVV10 its products lie 0.66 eV above that top, which can matter more to its rate.", "r²SCAN+rVV10": 1.24, "rev-vdW-DF2": 1.08, "optB88-vdW": 1.1, "HSE06-D3(BJ)": 1.24, "ωB97M-V": 1.38}, {"member": "Mo(CO)₆ [hexacarbonylmolybdenum]", "note": "Mo(CO)₆ → Mo(CO)₅* + CO.", "r²SCAN+rVV10": 1.36, "rev-vdW-DF2": 1.34, "optB88-vdW": 1.3, "HSE06-D3(BJ)": 1.32, "ωB97M-V": 1.3}, {"member": "MoCl₅ [molybdenum pentachloride]", "note": "Ge–H* + MoCl₅ → Ge–MoCl₄* + HCl. In r²SCAN+rVV10 both the bound molecule and the face have gained spin, so an electron has probably moved between them, and the binding includes that. D3's coefficients for Mo switch near these structures, by a step of about 0.09 eV for each such atom, so HSE06-D3(BJ)'s values are less sure.", "r²SCAN+rVV10": 0.57, "rev-vdW-DF2": 0.53, "optB88-vdW": 0.57, "HSE06-D3(BJ)": 0.46}, {"member": "MoF₆ [molybdenum hexafluoride]", "note": "Ge–H* + MoF₆ → Ge–F* + MoHF₅. A stretch of its way has no located saddle, and a higher one may lie there. In r²SCAN+rVV10 its products lie 0.63 eV above that top, which can matter more to its rate. In r²SCAN+rVV10 both the bound molecule and the face have gained spin, so an electron has probably moved between them, and the binding includes that.", "r²SCAN+rVV10": 0.98, "rev-vdW-DF2": 1.02, "optB88-vdW": 1.05, "HSE06-D3(BJ)": 0.99}, {"member": "MoOCl₄ [tetrachlorooxomolybdenum]", "note": "Ge–H* + MoOCl₄ → Ge–Cl* + MoHOCl₃. In r²SCAN+rVV10 both the bound molecule and the face have gained spin, so an electron has probably moved between them, and the binding includes that. D3's coefficients for Mo switch near these structures, by a step of about 0.10 eV for each such atom, so HSE06-D3(BJ)'s values are less sure.", "r²SCAN+rVV10": 0.89, "rev-vdW-DF2": 0.78, "optB88-vdW": 0.8, "HSE06-D3(BJ)": 0.91}, {"member": "MoO₂Cl₂ [dichlorodioxomolybdenum]", "note": "Ge–H* + MoO₂Cl₂ → Ge–Cl* + MoHO₂Cl. In r²SCAN+rVV10 its products lie 0.28 eV above that top, which can matter more to its rate.", "r²SCAN+rVV10": 0.89, "rev-vdW-DF2": 0.76, "optB88-vdW": 0.78, "HSE06-D3(BJ)": 0.84}, {"member": "PCl₃ [phosphorus trichloride]", "note": "Ge–H* + PCl₃ → Ge–Cl* + PHCl₂.", "r²SCAN+rVV10": 1.14, "rev-vdW-DF2": 0.98, "optB88-vdW": 0.97, "HSE06-D3(BJ)": 1.23}, {"member": "PH₂(tBu) [(tert-butyl)phosphine]", "note": "PH₂(tBu) → PH(tBu)* + H*.", "r²SCAN+rVV10": 1.05, "rev-vdW-DF2": 0.93, "optB88-vdW": 0.93, "HSE06-D3(BJ)": 1.08, "ωB97M-V": 1.38}, {"member": "PH₃ [phosphine]", "note": "PH₃ → PH₂* + H*.", "r²SCAN+rVV10": 1.35, "rev-vdW-DF2": 1.21, "optB88-vdW": 1.21, "HSE06-D3(BJ)": 1.38, "ωB97M-V": 1.67}, {"member": "Ru(EtCp)₂ [bis(ethylcyclopentadienyl)ruthenium]", "note": "Ge–H* + Ru(EtCp)₂ → Ge–Ru(EtCp)* + EtCpH. Its rate, and any one energy for its whole equation, let the by-product leave as the product takes its settled form, which has more bonds to the face. No barrier to that was searched for, so the rate is an upper limit. In r²SCAN+rVV10 its products lie 0.32 eV above that top, which can matter more to its rate.", "r²SCAN+rVV10": 1.67, "rev-vdW-DF2": 1.56, "optB88-vdW": 1.53, "HSE06-D3(BJ)": 1.87}, {"member": "Ru(tmm)(CO)₃ [tricarbonyl(trimethylenemethane)ruthenium]", "note": "Ge–H* + Ru(tmm)(CO)₃ → Ge–Ru(CO)₃(tmm·H)*.", "r²SCAN+rVV10": 1.5, "rev-vdW-DF2": 1.28, "optB88-vdW": 1.3, "HSE06-D3(BJ)": 1.6}, {"member": "RuO₄ [ruthenium tetroxide]", "note": "Ge–H* + RuO₄ → Ge–(RuO₄·H)*. Another proposed path, which might be lower, came to nothing in DFT. In r²SCAN+rVV10 the bound molecule closes the slab's gap, so part of an electron has probably moved between them, and the binding may depend more than usual on the cell and the functional.", "r²SCAN+rVV10": 0.17, "rev-vdW-DF2": 0.12, "optB88-vdW": 0.15, "HSE06-D3(BJ)": 0.09}, {"member": "SiCl₄ [silicon tetrachloride]", "note": "Ge–H* + SiCl₄ → Ge–Cl* + SiHCl₃.", "r²SCAN+rVV10": 1.49, "rev-vdW-DF2": 1.31, "optB88-vdW": 1.31, "HSE06-D3(BJ)": 1.43, "ωB97M-V": 1.68}, {"member": "SiHCl₃ [trichlorosilane]", "note": "Ge–H* + SiHCl₃ → Ge–Cl* + SiH₂Cl₂.", "r²SCAN+rVV10": 1.4, "rev-vdW-DF2": 1.2, "optB88-vdW": 1.19, "HSE06-D3(BJ)": 1.37}, {"member": "SiH₂Cl₂ [dichlorosilane]", "note": "Ge–H* + SiH₂Cl₂ → Ge–Cl* + SiH₃Cl.", "r²SCAN+rVV10": 1.35, "rev-vdW-DF2": 1.16, "optB88-vdW": 1.16, "HSE06-D3(BJ)": 1.34, "ωB97M-V": 1.56}, {"member": "SiH₃Cl [chlorosilane]", "note": "Ge–H* + SiH₃Cl → Ge–Cl* + SiH₄. Another proposed path, which might be lower, came to nothing in DFT.", "r²SCAN+rVV10": 1.59, "rev-vdW-DF2": 1.41, "optB88-vdW": 1.38, "HSE06-D3(BJ)": 1.62, "ωB97M-V": 1.7}, {"member": "SiH₃Me [methylsilane]", "note": "Ge–H* + SiH₃Me → Ge–SiH₂Me* + H₂.", "r²SCAN+rVV10": 1.72, "rev-vdW-DF2": 1.48, "optB88-vdW": 1.5, "HSE06-D3(BJ)": 1.72, "ωB97M-V": 2.13}, {"member": "SiH₄ [silane]", "note": "Ge–H* + SiH₄ → Ge–SiH₃* + H₂.", "r²SCAN+rVV10": 1.82, "rev-vdW-DF2": 1.55, "optB88-vdW": 1.57, "HSE06-D3(BJ)": 1.83, "ωB97M-V": 2.24}, {"member": "Si₂H₆ [disilane]", "note": "Ge–H* + Si₂H₆ → Ge–SiH₂(SiH₃)* + H₂.", "r²SCAN+rVV10": 1.83, "rev-vdW-DF2": 1.51, "optB88-vdW": 1.55, "HSE06-D3(BJ)": 1.88, "ωB97M-V": 2.29}, {"member": "Si₃H₈ [trisilane]", "note": "Ge–H* + Si₃H₈ → Ge–SiH(SiH₃)₂* + H₂.", "r²SCAN+rVV10": 1.71, "rev-vdW-DF2": 1.4, "optB88-vdW": 1.43, "HSE06-D3(BJ)": 1.69, "ωB97M-V": 2.13}, {"member": "SnCl₄ [tin tetrachloride]", "note": "Ge–H* + SnCl₄ → Ge–Cl* + SnHCl₃.", "r²SCAN+rVV10": 0.88, "rev-vdW-DF2": 0.71, "optB88-vdW": 0.71, "HSE06-D3(BJ)": 0.92}], "agreement": {"margin": 0.03, "all methods": {"on_each_member's_sign": {"agree": 27, "disagree": 0}, "on_each_pair's_order": {"agree": 304, "disagree": 20, "too_close_to_tell": 27}}, "rev-vdW-DF2 against r²SCAN+rVV10": {"on_each_member's_sign": {"agree": 27, "disagree": 0}, "on_each_pair's_order": {"agree": 318, "disagree": 11, "too_close_to_tell": 22}, "mean_difference": -0.159, "mean_absolute_difference_as_percent_of_the_mean_size": 12.8, "mean_absolute_difference_in_changes_between_members_as_percent_of_their_mean_size": 20.1}, "optB88-vdW against r²SCAN+rVV10": {"on_each_member's_sign": {"agree": 27, "disagree": 0}, "on_each_pair's_order": {"agree": 319, "disagree": 8, "too_close_to_tell": 24}, "mean_difference": -0.147, "mean_absolute_difference_as_percent_of_the_mean_size": 12.4, "mean_absolute_difference_in_changes_between_members_as_percent_of_their_mean_size": 20.3}, "HSE06-D3(BJ) against r²SCAN+rVV10": {"on_each_member's_sign": {"agree": 27, "disagree": 0}, "on_each_pair's_order": {"agree": 326, "disagree": 4, "too_close_to_tell": 21}, "mean_difference": 0.0141, "mean_absolute_difference_as_percent_of_the_mean_size": 3.6, "mean_absolute_difference_in_changes_between_members_as_percent_of_their_mean_size": 12.4}, "ωB97M-V against r²SCAN+rVV10": {"on_each_member's_sign": {"agree": 17, "disagree": 0}, "on_each_pair's_order": {"agree": 117, "disagree": 4, "too_close_to_tell": 15}, "mean_difference": 0.287, "mean_absolute_difference_as_percent_of_the_mean_size": 20.9, "mean_absolute_difference_in_changes_between_members_as_percent_of_their_mean_size": 40.6}}}, {"quantity": "the fastest reaction's effective free-energy barrier G at 250 °C and 10 Pa, in eV, such that its rate for a site is (kT/h) exp(−G/kT)", "methods_and_checks": ["Plane-wave PAW DFT on slabs in the DFT code. Learned potentials proposed the structures, r²SCAN+rVV10 converged them, and any other method is a single point on those. Energies have no zero-point terms. The fastest of the searched reactions is taken for each member, by transition-state theory at 250 °C and 10 Pa, so its sort can change along the series. No rate can exceed the gas's collisions with a site. A star marks what is bound to the surface, and an amorphous face is one small patch, whose sites may not be typical. A product can fall back until its by-product leaves, or until a further step uses it up, which is assumed to take a second. An H atom that splits off an arriving molecule on a metal is assumed not to return. This method's transition states missed our check against measurements: r²SCAN+rVV10 put 18 of 19, mostly of small molecules on silicon and metals, lower against the gas than experiments do, and was off by 0.38 eV on average (76% of their mean size, or 3.7 decades in a rate at 250 °C), and rev-vdW-DF2 by 0.30 eV (59%). A second check judged r²SCAN+rVV10's mean errors by pass marks that we fixed beforehand. Its measurements are mostly of small molecules, and its desorptions mostly of weakly bound ones, near 200 K. The 55 free-energy barriers to desorption from metals were 22% off, mostly too high, which passes, but is no better than guessing one value for all (rev-vdW-DF2 was 30% off, mostly too low, and misses). Without Au and Ag r²SCAN+rVV10's error is 32%, which would miss. The 31 on bare oxides and graphite were 18% off, which passes (rev-vdW-DF2 was 29% off, and misses). The 20 prefactors of desorption were 1.5 decades off, mostly too high, which only just passes, but is no better than guessing one value for all. The 16 free-energy barriers to a first reaction on metals were 26% off, mostly too low, which misses (rev-vdW-DF2 was 26% off, mostly too low, and misses). The 14 free-energy barriers to a layer's decomposition on metals were 51% off, mostly too high, which misses, and is no better than guessing one value for all (rev-vdW-DF2 was 50% off, and misses). The worst was four times too high, in a perfect layer that left its fragments no free site, and 3 more layers gave no value. The 10 chances that a precursor reacts at a collision were 4.2 decades off, too high in 8, which misses, and is no better than guessing one value for all (rev-vdW-DF2 was 4.0 decades off, too high in 8, and misses). About half of those references are our estimates from the dose that saturates a face, whereas the calculation is for its best site. The 12 chances that H₂ or CH₄ reacts at a collision with a metal were 1.6 decades off, too high in 12, which passes (rev-vdW-DF2 was 1.0 decades off, too high in 10, and passes). The 43 full layers' densities were 27% off, which misses. On metals the outcome was right for 42 of 43 molecules that react on heating, and 18 of 27 that leave whole, which misses. Another 5 of its slowest cases hadn't ended. No rate was checked for a precursor of Mo, Ru or Hf, on a native oxide, or for any precursor on a layer. These are calculated steps on ideal slabs, and no forecast of whether or where a film grows, even where the methods agree. A rule that we built on such steps called 22 of 50 published cases of selective deposition rightly (44%), where always saying “no selectivity” gets 25. Our H-terminated Ge(100) is taken to keep all its H, but a dimer's loss of H₂ costs only 1.3 eV on average in r²SCAN+rVV10. So a hot face has some bare dimers, whose reactions are left out, and can outweigh those that are given."], "members": [{"member": "AsH₃ [arsine]", "note": "Ge–H* + AsH₃ → Ge–AsH₂* + H₂. Another proposed path, which might be lower, came to nothing in DFT. In r²SCAN+rVV10 that rate is 10^-14.0 s⁻¹.", "r²SCAN+rVV10": 2.81, "rev-vdW-DF2": 2.6, "optB88-vdW": 2.56, "HSE06-D3(BJ)": 2.79, "ωB97M-V": 3.27}, {"member": "BCl₃ [boron trichloride]", "note": "Ge–H* + BCl₃ → Ge–Cl* + BHCl₂. In r²SCAN+rVV10 that rate is 10^-2.3 s⁻¹.", "r²SCAN+rVV10": 1.59, "rev-vdW-DF2": 1.49, "optB88-vdW": 1.37, "HSE06-D3(BJ)": 1.43, "ωB97M-V": 1.64}, {"member": "B₂H₆ [diborane]", "note": "Ge–H* + B₂H₆ → Ge–B₂H₅* + H₂. A stretch of its way has no located saddle, and a higher one may lie there. Its saddle is very loose, or another motion's. In r²SCAN+rVV10 that rate is 10^-9.0 s⁻¹.", "r²SCAN+rVV10": 2.29, "rev-vdW-DF2": 2.28, "optB88-vdW": 2.27, "HSE06-D3(BJ)": 2.21, "ωB97M-V": 2.42}, {"member": "GeH₄ [germane]", "note": "Ge–H* + GeH₄ → Ge–GeH₃* + H₂. In r²SCAN+rVV10 that rate is 10^-13.9 s⁻¹.", "r²SCAN+rVV10": 2.8, "rev-vdW-DF2": 2.54, "optB88-vdW": 2.47, "HSE06-D3(BJ)": 2.71, "ωB97M-V": 3.2}, {"member": "Ge₂H₆ [digermane]", "note": "Ge–H* + Ge₂H₆ → Ge–GeH₂(GeH₃)* + H₂. Another proposed path, which might be lower, came to nothing in DFT. In r²SCAN+rVV10 that rate is 10^-13.2 s⁻¹.", "r²SCAN+rVV10": 2.73, "rev-vdW-DF2": 2.48, "optB88-vdW": 2.36, "HSE06-D3(BJ)": 2.54, "ωB97M-V": 3.04}, {"member": "Hf(NMe₂)₄ [tetrakis(dimethylamido)hafnium]", "note": "Ge–H* + Hf(NMe₂)₄ → Ge–Hf(NMe₂)₃* + HNMe₂. In r²SCAN+rVV10 that rate is 10^0.8 s⁻¹.", "r²SCAN+rVV10": 1.27, "rev-vdW-DF2": 1.3, "optB88-vdW": 1.1, "HSE06-D3(BJ)": 1.17, "ωB97M-V": 1.42}, {"member": "HfCl₄ [hafnium tetrachloride]", "note": "Ge–H* + HfCl₄ → Ge–Cl* + HfHCl₃. In r²SCAN+rVV10 its products lie 0.66 eV above that top, which can matter more to its rate. In r²SCAN+rVV10 that rate is 10^-7.9 s⁻¹.", "r²SCAN+rVV10": 2.17, "rev-vdW-DF2": 2.09, "optB88-vdW": 2.01, "HSE06-D3(BJ)": 2.04, "ωB97M-V": 2.16}, {"member": "Mo(CO)₆ [hexacarbonylmolybdenum]", "note": "Mo(CO)₆ → Mo(CO)₅* + CO. In r²SCAN+rVV10 that rate is 10^-8.5 s⁻¹.", "r²SCAN+rVV10": 2.24, "rev-vdW-DF2": 2.31, "optB88-vdW": 2.09, "HSE06-D3(BJ)": 2.05, "ωB97M-V": 2.1}, {"member": "MoCl₅ [molybdenum pentachloride]", "note": "Ge–H* + MoCl₅ → Ge–MoCl₄* + HCl. In r²SCAN+rVV10 that rate is 10^3.3 s⁻¹. In r²SCAN+rVV10 both the bound molecule and the face have gained spin, so an electron has probably moved between them, and the binding includes that. D3's coefficients for Mo switch near these structures, by a step of about 0.09 eV for each such atom, so HSE06-D3(BJ)'s values are less sure.", "r²SCAN+rVV10": 1.01, "rev-vdW-DF2": 1.03, "optB88-vdW": 0.93, "HSE06-D3(BJ)": 0.92}, {"member": "MoF₆ [molybdenum hexafluoride]", "note": "Ge–H* + MoF₆ → Ge–F* + MoHF₅. A stretch of its way has no located saddle, and a higher one may lie there. In r²SCAN+rVV10 its products lie 0.63 eV above that top, which can matter more to its rate. In r²SCAN+rVV10 that rate is 10^-3.9 s⁻¹. In r²SCAN+rVV10 both the bound molecule and the face have gained spin, so an electron has probably moved between them, and the binding includes that.", "r²SCAN+rVV10": 1.76, "rev-vdW-DF2": 1.8, "optB88-vdW": 1.71, "HSE06-D3(BJ)": 1.72}, {"member": "MoOCl₄ [tetrachlorooxomolybdenum]", "note": "Ge–H* + MoOCl₄ → Ge–Cl* + MoHOCl₃. In r²SCAN+rVV10 that rate is 10^-0.0 s⁻¹. In r²SCAN+rVV10 both the bound molecule and the face have gained spin, so an electron has probably moved between them, and the binding includes that. D3's coefficients for Mo switch near these structures, by a step of about 0.10 eV for each such atom, so HSE06-D3(BJ)'s values are less sure.", "r²SCAN+rVV10": 1.35, "rev-vdW-DF2": 1.31, "optB88-vdW": 1.12, "HSE06-D3(BJ)": 1.17}, {"member": "MoO₂Cl₂ [dichlorodioxomolybdenum]", "note": "Ge–H* + MoO₂Cl₂ → Ge–Cl* + MoHO₂Cl. In r²SCAN+rVV10 its products lie 0.28 eV above that top, which can matter more to its rate. In r²SCAN+rVV10 that rate is 10^-4.9 s⁻¹.", "r²SCAN+rVV10": 1.86, "rev-vdW-DF2": 1.83, "optB88-vdW": 1.69, "HSE06-D3(BJ)": 1.61}, {"member": "PCl₃ [phosphorus trichloride]", "note": "Ge–H* + PCl₃ → Ge–Cl* + PHCl₂. In r²SCAN+rVV10 that rate is 10^-7.7 s⁻¹.", "r²SCAN+rVV10": 2.15, "rev-vdW-DF2": 2.04, "optB88-vdW": 1.9, "HSE06-D3(BJ)": 2.1}, {"member": "PH₂(tBu) [(tert-butyl)phosphine]", "note": "PH₂(tBu) → PH(tBu)* + H*. No value is given, since a reaction is crossed far faster than any lasts, so that the rate would rest on what happens next."}, {"member": "PH₃ [phosphine]", "note": "PH₃ → PH₂* + H*. In r²SCAN+rVV10 that rate is 10^-10.5 s⁻¹. By r²SCAN+rVV10 at 250 °C its product mostly falls back, so its rate rests on the assumed further step, and would be higher if that is quicker.", "r²SCAN+rVV10": 2.44, "rev-vdW-DF2": 2.48, "optB88-vdW": 2.41, "HSE06-D3(BJ)": 2.35, "ωB97M-V": 2.62}, {"member": "Ru(EtCp)₂ [bis(ethylcyclopentadienyl)ruthenium]", "note": "Ge–H* + Ru(EtCp)₂ → Ge–Ru(EtCp)* + EtCpH. Its rate, and any one energy for its whole equation, let the by-product leave as the product takes its settled form, which has more bonds to the face. No barrier to that was searched for, so the rate is an upper limit. In r²SCAN+rVV10 its products lie 0.32 eV above that top, which can matter more to its rate. In r²SCAN+rVV10 that rate is 10^-10.0 s⁻¹.", "r²SCAN+rVV10": 2.39, "rev-vdW-DF2": 2.33, "optB88-vdW": 2.05, "HSE06-D3(BJ)": 2.39}, {"member": "Ru(tmm)(CO)₃ [tricarbonyl(trimethylenemethane)ruthenium]", "note": "Ge–H* + Ru(tmm)(CO)₃ → Ge–Ru(CO)₃(tmm·H)*. In r²SCAN+rVV10 that rate is 10^-9.8 s⁻¹.", "r²SCAN+rVV10": 2.37, "rev-vdW-DF2": 2.24, "optB88-vdW": 2.09, "HSE06-D3(BJ)": 2.36}, {"member": "RuO₄ [ruthenium tetroxide]", "note": "Ge–H* + RuO₄ → Ge–(RuO₄·H)*. Another proposed path, which might be lower, came to nothing in DFT. In r²SCAN+rVV10 that rate is 10^4.2 s⁻¹. In r²SCAN+rVV10 the bound molecule closes the slab's gap, so part of an electron has probably moved between them, and the binding may depend more than usual on the cell and the functional.", "r²SCAN+rVV10": 0.92, "rev-vdW-DF2": 0.93, "optB88-vdW": 0.91, "HSE06-D3(BJ)": 0.92}, {"member": "SiCl₄ [silicon tetrachloride]", "note": "Ge–H* + SiCl₄ → Ge–Cl* + SiHCl₃. In r²SCAN+rVV10 that rate is 10^-11.5 s⁻¹.", "r²SCAN+rVV10": 2.55, "rev-vdW-DF2": 2.42, "optB88-vdW": 2.27, "HSE06-D3(BJ)": 2.32, "ωB97M-V": 2.63}, {"member": "SiHCl₃ [trichlorosilane]", "note": "Ge–H* + SiHCl₃ → Ge–Cl* + SiH₂Cl₂. In r²SCAN+rVV10 that rate is 10^-10.8 s⁻¹.", "r²SCAN+rVV10": 2.47, "rev-vdW-DF2": 2.32, "optB88-vdW": 2.18, "HSE06-D3(BJ)": 2.29}, {"member": "SiH₂Cl₂ [dichlorosilane]", "note": "Ge–H* + SiH₂Cl₂ → Ge–Cl* + SiH₃Cl. In r²SCAN+rVV10 that rate is 10^-10.2 s⁻¹.", "r²SCAN+rVV10": 2.41, "rev-vdW-DF2": 2.26, "optB88-vdW": 2.14, "HSE06-D3(BJ)": 2.26, "ωB97M-V": 2.51}, {"member": "SiH₃Cl [chlorosilane]", "note": "Ge–H* + SiH₃Cl → Ge–Cl* + SiH₄. Another proposed path, which might be lower, came to nothing in DFT. In r²SCAN+rVV10 that rate is 10^-11.6 s⁻¹.", "r²SCAN+rVV10": 2.56, "rev-vdW-DF2": 2.4, "optB88-vdW": 2.29, "HSE06-D3(BJ)": 2.46, "ωB97M-V": 2.59}, {"member": "SiH₃Me [methylsilane]", "note": "Ge–H* + SiH₃Me → Ge–SiH₂Me* + H₂. In r²SCAN+rVV10 that rate is 10^-13.6 s⁻¹.", "r²SCAN+rVV10": 2.76, "rev-vdW-DF2": 2.54, "optB88-vdW": 2.48, "HSE06-D3(BJ)": 2.64, "ωB97M-V": 3.1}, {"member": "SiH₄ [silane]", "note": "Ge–H* + SiH₄ → Ge–SiH₃* + H₂. In r²SCAN+rVV10 that rate is 10^-13.8 s⁻¹.", "r²SCAN+rVV10": 2.78, "rev-vdW-DF2": 2.52, "optB88-vdW": 2.47, "HSE06-D3(BJ)": 2.68, "ωB97M-V": 3.13}, {"member": "Si₂H₆ [disilane]", "note": "Ge–H* + Si₂H₆ → Ge–SiH₂(SiH₃)* + H₂. In r²SCAN+rVV10 that rate is 10^-12.9 s⁻¹.", "r²SCAN+rVV10": 2.69, "rev-vdW-DF2": 2.4, "optB88-vdW": 2.32, "HSE06-D3(BJ)": 2.55, "ωB97M-V": 3.02}, {"member": "Si₃H₈ [trisilane]", "note": "Ge–H* + Si₃H₈ → Ge–SiH(SiH₃)₂* + H₂. In r²SCAN+rVV10 that rate is 10^-12.8 s⁻¹.", "r²SCAN+rVV10": 2.68, "rev-vdW-DF2": 2.41, "optB88-vdW": 2.29, "HSE06-D3(BJ)": 2.43, "ωB97M-V": 2.94}, {"member": "SnCl₄ [tin tetrachloride]", "note": "Ge–H* + SnCl₄ → Ge–Cl* + SnHCl₃. In r²SCAN+rVV10 that rate is 10^-4.5 s⁻¹.", "r²SCAN+rVV10": 1.82, "rev-vdW-DF2": 1.72, "optB88-vdW": 1.56, "HSE06-D3(BJ)": 1.67}], "agreement": {"margin": 0.05, "all methods": {"on_each_member's_sign": {"agree": 26, "disagree": 0}, "on_each_pair's_order": {"agree": 267, "disagree": 18, "too_close_to_tell": 40}}, "rev-vdW-DF2 against r²SCAN+rVV10": {"on_each_member's_sign": {"agree": 26, "disagree": 0}, "on_each_pair's_order": {"agree": 282, "disagree": 6, "too_close_to_tell": 37}, "mean_difference": -0.108, "mean_absolute_difference_as_percent_of_the_mean_size": 5.7, "mean_absolute_difference_in_changes_between_members_as_percent_of_their_mean_size": 20.4}, "optB88-vdW against r²SCAN+rVV10": {"on_each_member's_sign": {"agree": 26, "disagree": 0}, "on_each_pair's_order": {"agree": 278, "disagree": 9, "too_close_to_tell": 38}, "mean_difference": -0.224, "mean_absolute_difference_as_percent_of_the_mean_size": 10.3, "mean_absolute_difference_in_changes_between_members_as_percent_of_their_mean_size": 20.1}, "HSE06-D3(BJ) against r²SCAN+rVV10": {"on_each_member's_sign": {"agree": 26, "disagree": 0}, "on_each_pair's_order": {"agree": 287, "disagree": 4, "too_close_to_tell": 34}, "mean_difference": -0.119, "mean_absolute_difference_as_percent_of_the_mean_size": 5.4, "mean_absolute_difference_in_changes_between_members_as_percent_of_their_mean_size": 13.4}, "ωB97M-V against r²SCAN+rVV10": {"on_each_member's_sign": {"agree": 16, "disagree": 0}, "on_each_pair's_order": {"agree": 103, "disagree": 1, "too_close_to_tell": 16}, "mean_difference": 0.189, "mean_absolute_difference_as_percent_of_the_mean_size": 8.6, "mean_absolute_difference_in_changes_between_members_as_percent_of_their_mean_size": 42.7}}}]}